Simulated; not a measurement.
{"formula": "Si3N4", "crystal": "β-Si3N4", "space_group": "P6_3/m", "property": "how much a point defect lowers the lattice thermal conductivity", "of": {"defect": "Fe on Si's site", "site": "6h (0.1754, 0.406, 0.25)", "charge": -2, "unpaired_electrons": 4, "guest's_distance_from_that_site_in_r²SCAN_Å": 0.1, "masses_amu": {"Fe": 55.8, "Si": 28.1}, "1e20_per_cm3_as_percent_of_the_atoms": 0.1}, "series": ["Defects on Si's site in β-Si3N4, at a charge of −2, as scatterers of heat", "Fe on Si's site in β-Si3N4, at each charge, as a scatterer of heat", "Fe on Si's site in different crystals, at a charge of −2, as a scatterer of heat"], "method": {"programs": "VASP 6.6.1 for the forces, phono3py 4.13 for three-phonon scattering and the Boltzmann equation, FourPhonon 1.3 for four-phonon scattering, and our own scripts for the sum over the three lowest branches, isotope scattering (by Tamura's formula), relaxations, force constants and T-matrix", "steps": ["The defect's spin and starting structure were taken from a separate search of ours in VASP, among several structures. By that search's energies in r²SCAN, set against HSE06's band edges, this is its stable charge for Fermi levels from 4.04 to 5.77 eV above the valence-band top, in a gap of 5.77 eV.", "It was relaxed in r²SCAN in supercells of 84 and 210 sites, and from r²SCAN's structure in HSE06 and in PBEsol in 84, each at that method's own lattice constants, in a uniform background charge, with its spin held. Its distances and stretching constants are given for the large supercell in r²SCAN, and for the small one in the other two. ", "In each of those, force constants were calculated for the guest and its first neighbours, and for any far-moved or spin-bearing atoms and their neighbours, by moves of ±0.02 Å, with symmetry used for equivalent atoms. In r²SCAN's small supercell that was done for the nearest 17 atoms, out to about the second neighbours, and every method takes the outer ones' part from there. HSE06 and PBEsol take the change from the small supercell to the large one from r²SCAN. Further out, to about 9 Å, the change in the force constants comes from the defect's strain and the pure crystal's third-order constants.", "Each phonon's rate of scattering is the T-matrix's, which holds to all orders for one defect in an endless crystal (after Mingo and others, 2010). It's averaged over the defect's orientations, multiplied by the concentration, and added to the phonon's other rates. A rate that is given for a frequency is a weighted mean over the phonons within about 12% of it, each scaled to it as the fourth power (or within about 20% and as the square, for the pure crystal's). So near a sharp resonance it can be far from the rate at that very frequency. Mass and bonds interfere, so their separate parts don't add up to the whole. A resonance here is a frequency at which one scattering channel's phase shift rises through an odd multiple of π/2, where that channel scatters as strongly as it can. It may be sharp or very broad, and is counted only if the shift goes on by at least 0.1π before it falls back. The shifts are found with the crystal's spectrum smoothed over about 0.2% of its highest frequency, so a resonance that needs a sharper feature of that spectrum, such as a flat band's edge, isn't counted. In 200 tests on coarser grids of frequencies and wavevectors, 96% gave the same result within 3%. In the others the lowest resonance moved by up to 60%, or was found on only one grid.", "The pure crystal was relaxed in each method, at 0 K and with no thermal expansion. HSE06's was relaxed in r²SCAN with the hybrid's change in the forces and stress added, as found in a supercell of 84 atoms.", "Its harmonic force constants come from moving each atom by ±0.02 Å, in r²SCAN in a supercell of 210 atoms. HSE06's and PBEsol's are those, plus the method's own difference from r²SCAN in 84 atoms. Each supercell has one k-point, away from Γ, and a cutoff of 420 eV. The dipoles' long-range part has VASP's Born charges in PBEsol, and the electronic permittivity in r²SCAN from our DFT code. It's multiplied by 1.01 in HSE06 and 0.93 in PBEsol, as fitted to their distant force constants.", "Its third- and fourth-order constants were fitted to the forces in small, randomly shaken supercells, in r²SCAN and in PBEsol. HSE06 has no fit of its own. It takes r²SCAN's, with the third order multiplied by 1.01, the ratio of the two methods' cubic forces in one shaken supercell.", "The conductivity is the lattice's alone, with three-phonon, four-phonon and natural isotope scattering, and is a mean over directions unless one is named. Relaxation times were summed over a mesh of 1,701 wavevectors, except in the three lowest branches, which our own script summed over 6,000 distinct ones that crowd towards Γ. There the three- and four-phonon rates are interpolated, with the three-phonon ones near Γ calculated on meshes two and four times as fine. For longer waves than were calculated, both are taken to fall as the square of the frequency. What the full solution of the Boltzmann equation adds to the relaxation times' result was taken from a mesh of 275 wavevectors, and the tunnelling between branches was added."], "known_error": "This method missed our pass mark against measurements at 300 K. For 11 impurities that give few free carriers, r²SCAN's added thermal resistivity is typically off by a factor of 1.6, either way, where the mark was 1.5. The worst three are off by 2.5 to 3, and the conductivity itself typically by 22%. Of 21 pairs of their samples that differ clearly, 15 are in the right order. A twelfth impurity gave no result. It's much worse for dopants that give free carriers. For five in Si, 3C-SiC and GaN, the measured added resistivity is typically four times r²SCAN's, and can be far more, probably because the carriers' own scattering is left out. So these values aren't those of a crystal with that many free carriers. The change in the force constants is cut off beyond the nearest atoms, in every method alike. Against r²SCAN's own forces for a frozen sound wave, on ten dopants, that put the bonds' part of the scattering off by about 10% in the middle of the acoustic band, and by a typical factor of 1.5 (2.7 at worst) at the lowest frequencies tested, either way. Against published calculations of 12 defects, r²SCAN's added resistivity is within 40% for nine. For three shallow dopants it's about two to four times smaller than theirs, which we haven't explained."}, "results": {"r²SCAN": {"mean_conductivity_at_300_K_without_free_carriers_W_per_m_K": {"pure": 208, "1e17 per cm³": 207, "1e18 per cm³": 198, "1e19 per cm³": 150, "1e20 per cm³": 71.0, "1e21 per cm³": 29.2}, "defects_per_cm3_that_lower_it_by": {"a tenth": 2.3e+18, "half": 3.6e+19}, "with_1e20_defects_per_cm3": {"fall_at_300_K_percent": 66, "added_thermal_resistivity_at_300_K_m_K_per_kW": 9.3, "conductivity_at_300_K_with_part_of_the_scattering_W_per_m_K": {"the change of mass alone": 154, "the change of the bonds alone": 80.2}, "other_conductivities_W_per_m_K": {"across c, at 300 K": {"pure": 143, "with_defects": 56.2}, "along c, at 300 K": {"pure": 337, "with_defects": 101}, "at 200 K": {"pure": 395, "with_defects": 103}, "at 400 K": {"pure": 137, "with_defects": 56.5}, "at 600 K": {"pure": 80.8, "with_defects": 41.5}, "with boundaries that limit free paths to 20 nm, at 300 K": {"pure": 25.1, "with_defects": 16.1}, "with boundaries that limit free paths to 100 nm, at 300 K": {"pure": 66.8, "with_defects": 27.3}, "with boundaries that limit free paths to 1000 nm, at 300 K": {"pure": 143, "with_defects": 40.5}}, "below_which_half_of_the_heat_is_carried_by_relaxation_times_at_300_K": {"frequency_THz": {"pure": 5.0}, "free_path_nm": {"pure": 260}}, "mean_scattering_rates_of_phonons_at_300_K_per_ns": {"2 THz": {"by_the_defects": 2.7, "by_their_mass_alone": 0.14, "by_their_bonds_alone": 1.7, "in_the_pure_crystal": 5.8}, "3 THz": {"by_the_defects": 170, "by_their_mass_alone": 1.0, "by_their_bonds_alone": 25, "in_the_pure_crystal": 13}, "4 THz": {"by_the_defects": 130, "by_their_mass_alone": 2.9, "by_their_bonds_alone": 170, "in_the_pure_crystal": 17}, "6 THz": {"by_the_defects": 210, "by_their_mass_alone": 29, "by_their_bonds_alone": 220, "in_the_pure_crystal": 37}, "8 THz": {"by_the_defects": 180, "by_their_mass_alone": 46, "by_their_bonds_alone": 180, "in_the_pure_crystal": 52}, "12 THz": {"by_the_defects": 150, "by_their_mass_alone": 34, "by_their_bonds_alone": 140, "in_the_pure_crystal": 86}}}, "lowest_resonance": {"frequency_THz": 3.2}, "the_guest's_neighbours": [{"to": "2 N", "distance_Å": 1.94, "stretching_constant_eV_per_Å2": 9.1}, {"to": "1 N", "distance_Å": 1.94, "stretching_constant_eV_per_Å2": 10.1}, {"to": "1 N", "distance_Å": 1.96, "stretching_constant_eV_per_Å2": 8.3}], "Si's_neighbours_in_the_pure_crystal": [{"to": "4 N", "distance_Å": 1.73, "stretching_constant_eV_per_Å2": 15.8}], "principal_stiffnesses_against_moving_that_atom_alone_eV_per_Å2": {"Fe": [9.7, 16.3, 19.1], "Si in the pure crystal": [33.6, 36.5, 38.8]}}, "HSE06": {"mean_conductivity_at_300_K_without_free_carriers_W_per_m_K": {"pure": 207, "1e17 per cm³": 206, "1e18 per cm³": 198, "1e19 per cm³": 153, "1e20 per cm³": 75.4, "1e21 per cm³": 32.1}, "defects_per_cm3_that_lower_it_by": {"a tenth": 2.6e+18, "half": 4.1e+19}, "with_1e20_defects_per_cm3": {"fall_at_300_K_percent": 64, "added_thermal_resistivity_at_300_K_m_K_per_kW": 8.4, "conductivity_at_300_K_with_part_of_the_scattering_W_per_m_K": {"the change of mass alone": 154, "the change of the bonds alone": 88.1}, "other_conductivities_W_per_m_K": {"across c, at 300 K": {"pure": 143, "with_defects": 59.8}, "along c, at 300 K": {"pure": 336, "with_defects": 107}, "at 200 K": {"pure": 391, "with_defects": 111}, "at 400 K": {"pure": 137, "with_defects": 59.6}, "at 600 K": {"pure": 81.0, "with_defects": 43.5}, "with boundaries that limit free paths to 20 nm, at 300 K": {"pure": 25.3, "with_defects": 16.2}, "with boundaries that limit free paths to 100 nm, at 300 K": {"pure": 67.2, "with_defects": 27.7}, "with boundaries that limit free paths to 1000 nm, at 300 K": {"pure": 143, "with_defects": 42.9}}, "below_which_half_of_the_heat_is_carried_by_relaxation_times_at_300_K": {"frequency_THz": {"pure": 5.0}, "free_path_nm": {"pure": 260}}, "mean_scattering_rates_of_phonons_at_300_K_per_ns": {"2 THz": {"by_the_defects": 1.8, "by_their_mass_alone": 0.14, "by_their_bonds_alone": 1.2, "in_the_pure_crystal": 6.0}, "3 THz": {"by_the_defects": 40, "by_their_mass_alone": 1.0, "by_their_bonds_alone": 17, "in_the_pure_crystal": 13}, "4 THz": {"by_the_defects": 240, "by_their_mass_alone": 2.9, "by_their_bonds_alone": 45, "in_the_pure_crystal": 17}, "6 THz": {"by_the_defects": 230, "by_their_mass_alone": 28, "by_their_bonds_alone": 240, "in_the_pure_crystal": 37}, "8 THz": {"by_the_defects": 190, "by_their_mass_alone": 45, "by_their_bonds_alone": 190, "in_the_pure_crystal": 53}, "12 THz": {"by_the_defects": 150, "by_their_mass_alone": 34, "by_their_bonds_alone": 140, "in_the_pure_crystal": 86}}}, "lowest_resonance": {"frequency_THz": 3.9}, "the_guest's_neighbours": [{"to": "3 N", "distance_Å": 1.94, "stretching_constant_eV_per_Å2": 10.1}, {"to": "1 N", "distance_Å": 1.97, "stretching_constant_eV_per_Å2": 8.7}], "Si's_neighbours_in_the_pure_crystal": [{"to": "4 N", "distance_Å": 1.73, "stretching_constant_eV_per_Å2": 16.1}], "principal_stiffnesses_against_moving_that_atom_alone_eV_per_Å2": {"Fe": [11.5, 16.4, 20.3], "Si in the pure crystal": [33.9, 37.0, 39.3]}}, "PBEsol": {"mean_conductivity_at_300_K_without_free_carriers_W_per_m_K": {"pure": 165, "1e17 per cm³": 164, "1e18 per cm³": 159, "1e19 per cm³": 125, "1e20 per cm³": 61.7, "1e21 per cm³": 26.0}, "defects_per_cm3_that_lower_it_by": {"a tenth": 3e+18, "half": 4.6e+19}, "with_1e20_defects_per_cm3": {"fall_at_300_K_percent": 63, "added_thermal_resistivity_at_300_K_m_K_per_kW": 10, "conductivity_at_300_K_with_part_of_the_scattering_W_per_m_K": {"the change of mass alone": 126, "the change of the bonds alone": 71.3}, "other_conductivities_W_per_m_K": {"across c, at 300 K": {"pure": 113, "with_defects": 48.4}, "along c, at 300 K": {"pure": 267, "with_defects": 88.5}, "at 200 K": {"pure": 306, "with_defects": 87.6}, "at 400 K": {"pure": 110, "with_defects": 49.3}, "at 600 K": {"pure": 65.5, "with_defects": 36.2}, "with boundaries that limit free paths to 20 nm, at 300 K": {"pure": 23.3, "with_defects": 15.1}, "with boundaries that limit free paths to 100 nm, at 300 K": {"pure": 59.0, "with_defects": 25.4}, "with boundaries that limit free paths to 1000 nm, at 300 K": {"pure": 118, "with_defects": 37.9}}, "below_which_half_of_the_heat_is_carried_by_relaxation_times_at_300_K": {"frequency_THz": {"pure": 4.9}, "free_path_nm": {"pure": 210}}, "mean_scattering_rates_of_phonons_at_300_K_per_ns": {"2 THz": {"by_the_defects": 2.9, "by_their_mass_alone": 0.17, "by_their_bonds_alone": 1.7, "in_the_pure_crystal": 7.8}, "3 THz": {"by_the_defects": 130, "by_their_mass_alone": 1.2, "by_their_bonds_alone": 21, "in_the_pure_crystal": 17}, "4 THz": {"by_the_defects": 120, "by_their_mass_alone": 3.2, "by_their_bonds_alone": 140, "in_the_pure_crystal": 21}, "6 THz": {"by_the_defects": 210, "by_their_mass_alone": 32, "by_their_bonds_alone": 220, "in_the_pure_crystal": 45}, "8 THz": {"by_the_defects": 180, "by_their_mass_alone": 38, "by_their_bonds_alone": 180, "in_the_pure_crystal": 66}, "12 THz": {"by_the_defects": 140, "by_their_mass_alone": 33, "by_their_bonds_alone": 130, "in_the_pure_crystal": 110}}}, "lowest_resonance": {"frequency_THz": 3.2}, "the_guest's_neighbours": [{"to": "3 N", "distance_Å": 1.92, "stretching_constant_eV_per_Å2": 10.1}, {"to": "1 N", "distance_Å": 1.95, "stretching_constant_eV_per_Å2": 8.1}], "Si's_neighbours_in_the_pure_crystal": [{"to": "4 N", "distance_Å": 1.74, "stretching_constant_eV_per_Å2": 15.6}], "principal_stiffnesses_against_moving_that_atom_alone_eV_per_Å2": {"Fe": [10.2, 15.7, 19.9], "Si in the pure crystal": [31.8, 35.1, 37.2]}}}, "agreement": "At 300 K, 1e20 of these defects per cm³ lower the mean conductivity by 66% in r²SCAN, 64% in HSE06 and 63% in PBEsol. So the methods roughly agree on the added resistivity, whose largest value is 1.20 times the smallest. Beside that of the Si that it replaces, the guest's mean stiffness is 59% lower in r²SCAN, 56% lower in HSE06 and 56% lower in PBEsol. In every method the change of the bonds alone scatters more than that of mass. The lowest resonance is at 3.2 THz in r²SCAN, 3.9 THz in HSE06 and 3.2 THz in PBEsol.", "structure": {"host": {"cell_in_Å": {"r²SCAN": {"a": 7.605, "c": 2.906}, "HSE06": {"a": 7.598, "c": 2.902}, "PBEsol": {"a": 7.626, "c": 2.911}}, "sites_in_r²SCAN": [["Si", "6h", 0.1754, 0.406, 0.25], ["N", "2c", 0.3333, 0.6667, 0.25], ["N", "6h", 0.3303, 0.299, 0.25]], "starting_structure": "a measured one from the Crystallography Open Database"}, "the_guest's_place_in_r²SCAN_as_fractions_of_the_cell": [0.163, 0.407, 0.25], "nearby_atoms_in_r²SCAN_in_Å_from_the_guest_with_x_along_a_and_y_in_the_plane_of_a_and_b": [["Fe", 0.0, 0.0, 0.0], ["N", 0.32, 1.91, 0.0], ["N", -0.83, -0.53, 1.67], ["N", -0.83, -0.53, -1.67], ["N", 1.8, -0.79, 0.0], ["Si", 0.09, -0.02, -2.93], ["Si", 0.09, -0.02, 2.93], ["Si", -1.08, 2.79, 0.0], ["Si", -2.13, -1.52, 1.48], ["Si", -2.13, -1.52, -1.48], ["N", -2.49, 1.75, 0.0], ["Si", 1.89, 2.42, 0.0], ["Si", 2.53, -1.17, 1.44], ["Si", 2.53, -1.17, -1.44], ["N", -2.12, -2.47, 0.0]]}, "notes": {"on all the methods": ["These values are for this defect alone, spread at random, with no clusters or precipitates. The higher concentrations may be far more than the crystal can dissolve.", "A charged defect comes with free carriers or with other defects that balance its charge, and their own scattering is left out, as is any heat that carriers conduct. For a shallow dopant, the free carriers can scatter more than the dopant does.", "The charge's pull on the ions is included only within the supercell. In 16 tests in r²SCAN, carrying it on to 11 Å by Coulomb's law typically raised the added resistivity by about 10% (from −4 to +21%), so it's probably a little low here, unless other charges screen that pull. The rates at the lowest frequencies typically rose by half, and at most nearly threefold, while some others fell. In 56 more tests it moved the lowest resonance by over 10% in about a tenth, and at most by a factor of two.", "Scattering by the defect's spin, or by its hopping between equivalent distortions, is left out.", "In r²SCAN the defect has less symmetry in the small supercell than in the large one. So where HSE06 and PBEsol split neighbours or stiffnesses that are alike in r²SCAN, that's probably their small supercell's doing.", "Spin–orbit coupling is left out.", "In r²SCAN, the added resistivity at 1e20 per cm³ changes by 1.4% without the finest mesh of wavevectors, by relaxation times, and by 1.8% if the second neighbours' own force constants come from the strain alone.", "Our conductivity of pure β-Si3N4 is about twice the measured one in r²SCAN and HSE06, and 1.5 times in PBEsol. Li and others (1999) found 69 W/(m K) across c and 180 along it, in single grains of a ceramic, and Tatsumi, Togo and Tanaka (arXiv:1612.08480), who quote that, calculated nearly the same. We haven't explained the gap, though fresh force constants in PBEsol gave our own value again within 5%. So our conductivities, and the shares by which defects lower them, may be much too high.", "The pure crystal's own force constants and scattering rates were calculated once beforehand, in 600 core-hours, which the runs below leave out.", "VASP prints its BRMIX warning once in a charged cell's first, rough run, since that starts from neutral atoms' density. That one is harmless."], "on PBEsol": ["Its highest filled level lies only 0.25 eV below the lowest empty one of that spin. The force constants are sensitive to that gap, and phonons may also scatter by exciting the electrons, which is left out."]}, "run_times": ["r²SCAN relaxation in VASP (84 atoms): 1,286 s on 16 vCPUs (AMD EPYC).", "r²SCAN force constants in VASP, 6 runs (84 atoms): 1,501 to 5,553 s each on 16 vCPUs (AMD EPYC).", "the change in the force constants, and the supercell's stability, 4 runs: 1 to 3 s each on 4 vCPUs (AMD EPYC, Intel Xeon).", "r²SCAN relaxation in VASP, 2 runs (210 atoms): 1,632 to 3,040 s each on 32 vCPUs (AMD EPYC).", "r²SCAN force constants in VASP, 4 runs (210 atoms): 3,051 to 4,524 s each on 32 vCPUs (AMD EPYC, Intel Xeon).", "the T-matrix, and the Boltzmann equation in phono3py, 3 runs: 153 to 180 s each on 16 vCPUs (AMD EPYC, Intel Xeon).", "the scattering's phase shifts, for any resonances, 3 runs: 71 to 85 s each on 16 vCPUs (AMD EPYC).", "HSE06 relaxation in VASP, 2 runs (84 atoms): 2,271 to 2,301 s each on 32 vCPUs (AMD EPYC, Intel Xeon).", "HSE06 single point, with the orbitals' phases, in VASP (84 atoms): 2,080 s on 32 vCPUs (Intel Xeon).", "HSE06 force constants in VASP, 3 runs (84 atoms): 9,377 to 11,416 s each on 32 vCPUs (AMD EPYC).", "PBEsol relaxation in VASP (84 atoms): 614 s on 16 vCPUs (Intel Xeon).", "PBEsol force constants in VASP (84 atoms): 2,179 s on 16 vCPUs (AMD EPYC)."]}